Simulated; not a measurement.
{"formula": "C15H11CrNO3", "space_group": "P-1", "property": "effective masses", "method": {"name": "r²SCAN+rVV10 without spin–orbit coupling or phonons, as the bare bands' conductivity masses, averaged over each edge's carriers at 300 K", "program": "The DFT code and BoltzTraP2 26.3.1"}, "notes": ["A carrier's mass is the harmonic mean over directions.", "The distance to the next band is the least at one k-point, among the states within 0.1 eV of the edge.", "A density-of-states mass gives the effective density of states at 300 K, and can lie under the conductivity mass where a band isn't parabolic.", "Values are capped at 50 mₑ. A heavier mass is only rough, and the interpolation's noise can make it far too light.", "Coordinates of k are in the reciprocal axes of the conventional cell.", "The remaining notes are on the crystal's structure and ground state.", "In a crystal of molecules, the gap in r²SCAN+rVV10 was typically 35 to 45% narrower than by G₀W₀ in our tests."], "values": {"electron_mass_mₑ": 11, "electron_masses_by_direction_mₑ": {"at 6° from [1−10]": 5.9, "at 15° from [111]": 14, "at 11° from c": 29}, "electron_density_of_states_mass_mₑ": 9.0, "effective_density_of_conduction_states_at_300_K_per_cm3": 6.8e+20, "conduction_bottom_at": "near k = (0.31, 0.21, 0.33)", "distance_to_the_next_conduction_band_eV": 0.04, "hole_mass_mₑ": 23, "hole_masses_by_direction_mₑ": {"at 18° from [1−11]": 12, "at 20° from the normal to the ac plane": 22, "at 5° from [10−1]": "over 50"}, "hole_density_of_states_mass_mₑ": 11, "effective_density_of_valence_states_at_300_K_per_cm3": 8.9e+20, "valence_top_at": "zone-boundary point k = (0.5, 0, 0)", "distance_to_the_next_valence_band_eV": 0.0}, "structure": {"cell": {"a": 8.361, "b": 8.712, "c": 9.027, "alpha": 96.9, "beta": 108.49, "gamma": 91.23}, "sites": [["N", "2i", 0.1534, 0.3235, 0.1308], ["H", "2i", 0.0604, 0.2781, 0.5543], ["H", "2i", 0.1169, 0.9748, 0.1431], ["H", "2i", 0.1164, 0.8539, 0.8823], ["H", "2i", 0.1114, 0.3699, 0.0293], ["H", "2i", 0.1432, 0.7575, 0.3025], ["H", "2i", 0.1148, 0.3732, 0.2194], ["H", "2i", 0.2981, 0.108, 0.5831], ["H", "2i", 0.3331, 0.2735, 0.9363], ["H", "2i", 0.3433, 0.2695, 0.4158], ["H", "2i", 0.3886, 0.8613, 0.5265], ["H", "2i", 0.3988, 0.8538, 1.0055], ["Cr", "2i", 0.4086, 0.6238, 0.7399], ["C", "2i", 0.0261, 0.9556, 0.2031], ["C", "2i", 0.0421, 0.8352, 0.2941], ["C", "2i", 0.0732, 0.1855, 0.6266], ["C", "2i", 0.1068, 0.9481, 0.8123], ["C", "2i", 0.2059, 0.089, 0.6416], ["C", "2i", 0.2258, 0.9705, 0.7365], ["C", "2i", 0.2549, 0.5509, 0.5522], ["C", "2i", 0.2577, 0.5586, 0.8274], ["C", "2i", 0.308, 0.2674, 0.1672], ["C", "2i", 0.3768, 0.8799, 0.764], ["C", "2i", 0.3911, 0.2411, 0.0525], ["C", "2i", 0.396, 0.2368, 0.3224], ["C", "2i", 0.4517, 0.8381, 0.6458], ["C", "2i", 0.4559, 0.8319, 0.9134], ["C", "2i", 0.4949, 0.5621, 0.254], ["O", "2i", 0.1561, 0.5218, 0.8821], ["O", "2i", 0.1517, 0.5011, 0.4338], ["O", "2i", 0.4315, 0.6797, 0.2506]], "relaxed_in": "r²SCAN+rVV10", "starting_structure": "a measured one from the Crystallography Open Database"}, "ground_state": {"method": "r²SCAN+rVV10", "program": "dft", "energy_above_hull_meV_per_atom": 268, "magnetic_order": "none"}, "notes_on_the_results": {"notes": ["Holes, whose edge lies at the zone-boundary point k = (0.5, 0, 0): 12.5 mₑ at 18° from [1−11], 22.1 at 20° from the normal to the ac plane and 190 at 5° from [10−1], with a harmonic mean of 23.0. Their density-of-states mass, with all bands and valleys, is 10.8 mₑ. At the edge's own wavevector, the next band lies 0.08 eV lower. Among the states within 0.1 eV of the edge, that vertical distance falls to zero."], "on_the_method": {"known_error": "We have no test on crystals of molecules or on bands as narrow as its electrons' and holes', whose masses depend strongly on the functional, and whose real carriers often hop as small polarons."}}, "run_times": {"this_property": ["r²SCAN+rVV10 single point with band energies, 5 runs (62 atoms, 18 k-points): from 8 s (bands at 1 k-point) to 85 s (bands at 320 k-points) on 16 vCPUs, summing to 3.8 min.", "BoltzTraP2, band interpolation and Boltzmann transport (62 atoms, 10 bands, 300 irreducible k-points): 4 s on 4 vCPUs (AMD EPYC).", "Together these used 61 vCPU-minutes."]}}